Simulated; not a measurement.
{"property": "binding energies and charge levels of a defect pair", "host": "rutile SnO₂", "formula": "SnO2", "space_group": "P4_2/mnm", "defect": "N on a site of O next to Nb on a site of Sn", "symbol": "N_O–Nb_Sn", "method": "The defects' values and the gaps are calculated by DFT, and not measured. The main ones are the hybrid HSE06's, with PBE0's and r²SCAN's beside them where those were obtained. The program is the DFT code, a plane-wave PAW code, at 420 eV, with one mean-value k-point in each supercell. In every functional the cell is held at r²SCAN's lattice, and the host's sites and the distances between them are r²SCAN's. At each charge r²SCAN relaxed many starts in the small cell (sites, bonds made or broken, spins and random moves), and the best of those in the main cell. HSE06 then relaxed the best few at the charges that might be stable, with further starts where a carrier might settle on one atom. PBE0, whose gap is wider, relaxed HSE06's lowest states again. Charged cells have Kumagai and Oba's correction (Phys. Rev. B 89, 195205), by our own code, with the static permittivity. Band edges are the perfect crystal's in the same functional, a hybrid's from a coarse mesh plus r²SCAN's change to a fine one, and they aren't shifted to the measured gap. As a check of the size, r²SCAN's lowest structures were relaxed again in the large cell. There is no spin–orbit coupling, dispersion term or vibrational energy. Each run's spin is collinear and fixed. Open shells with no net spin were tried only on dangling bonds in a covalent crystal, or where some moments had turned over by themselves. Holes on separate anions were mostly tried only with parallel spins, so their net spin is undecided.", "known_error": "Against 60 measured levels of pairs, most of them in Si and none a deep one in an oxide, this method's HSE06 missed by 0.09 eV on average and by at most 0.42, so close levels or spins may be in the wrong order, and 14 of the 60 came out metastable or at or beyond a band's edge. Against 18 measured binding energies HSE06 missed by 0.21 eV on average and by at most 0.74, nearly always binding too strongly. Other functionals' values weren't checked against measurements. Levels in wide-gap oxides and nitrides are probably less sure, since they move with the share of exact exchange. The large cell moved about 95% of r²SCAN's levels and bindings by 0.09 eV or less, though it tends to move a layered host's further. Searching 61 defects again, with three times the random moves, found a lower state in HSE06 for 5 of them, by 0.2 to 0.5 eV, and at 7 of 183 stable charges.", "definitions": "The two parts are nearest neighbours of their kinds of site, and an interstitial lies beside its partner or on an atom beside it. A binding energy is the separate parts' energy less the pair's, so it's positive where they attract. At a fixed charge the parts share it in the cheapest way that their counted states allow, which may leave a hole (h⁺) or an electron (e⁻) to the crystal. At a given Fermi level each has its own stable charge, and electrons come and go at that level. A neutral defect is the lowest of its neutral state and its charged ones with their carriers given to the crystal, at the band's edge or self-trapped. Each charge has the lowest sites, shape and spin that were found for it, so a level may join states on unlike sites. Levels are thermodynamic. Stable charges, structures and unlabelled values are HSE06's. A level at or just beyond an edge is of a localised state, and may lie inside the real gap, above all where HSE06's is too narrow. Another functional's values are for the same charges, from its own valence band, and may lie outside its own gap. They're left out where no such state was obtained in it, or its lowest isn't counted. A state isn't counted if a carrier has over 30% of its weight spread on the far half of the atoms, so shallow, hydrogen-like levels are missing, and such a donor or acceptor shows as charged across the gap. Nor is one in which the host breaks down at an extreme charge, by joining its anions with more holes than the parts bring or by further atoms leaving their sites, though most that have a milder charge's shape do count, as do most pairs with v_O at +2. Such states weren't searched in full. A state's energy is its cell's less the perfect cell's, with its electrons exchanged at the valence band's top and no reservoir for its atoms. Its nearest atoms are in Å from its middle. An atom's moment is the spin in its share of the cell, which can be a neighbour's dangling bond's. A small v is a vacancy.", "notes_with_values_in_HSE06_unless_they_name_another_method": ["Some of these results are doubtful; see the notes after them."], "band_gap_eV": {"HSE06": 2.84, "PBE0": 3.55, "r2SCAN": 1.77}, "binding_energies": {"at_fixed_charge": [{"reaction": "N_O(+5) + Nb_Sn(+1) → N_O–Nb_Sn(+6)", "doubt": "Undecided, since in HSE06 it would move by -0.9 eV with the rearranged states that aren't counted.", "binding_eV": {"HSE06": -0.27, "PBE0": -0.27, "r2SCAN": -0.36, "r2SCAN_in_the_large_cell": -0.19}}, {"reaction": "N_O(0) + Nb_Sn(+1) → N_O–Nb_Sn(+1)", "binding_eV": {"HSE06": -0.15, "PBE0": -0.16, "r2SCAN": -0.15, "r2SCAN_in_the_large_cell": -0.16}}, {"reaction": "N_O(-1) + Nb_Sn(+1) → N_O–Nb_Sn(0)", "binding_eV": {"HSE06": 0.94, "PBE0": 0.94, "r2SCAN": 0.94, "r2SCAN_in_the_large_cell": 0.93}}], "by_fermi_level_in_HSE06": [{"fermi_level": "the valence band's top", "reaction": "N_O(+5) + Nb_Sn(+1) → N_O–Nb_Sn(+6)", "doubt": "Undecided, since in HSE06 it would move by -0.9 eV with the rearranged states that aren't counted.", "binding_eV": {"HSE06": -0.27}}, {"fermi_level": "mid-gap", "reaction": "N_O(0) + Nb_Sn(+1) + e⁻ → N_O–Nb_Sn(0)", "binding_eV": {"HSE06": -0.13}}, {"fermi_level": "the conduction band's bottom", "reaction": "N_O(-1) + Nb_Sn(+1) → N_O–Nb_Sn(0)", "binding_eV": {"HSE06": 0.94}}], "between_neutral_defects_in_HSE06": {"binding_eV": {"HSE06": 1.29}, "with_their_carriers_in_the_crystal": ["Nb_Sn(+1)"]}, "further_apart_in_r2SCAN": {"charge": 0, "about": "Some pairings beyond nearest neighbours, on the nearest pair's kinds of site, each relaxed once at its spin, with no search. A negative energy means that it's bound more strongly.", "pairings": [{"sites_apart_Å": 3.61, "energy_above_the_nearest_pair_eV": {"r2SCAN": 0.58}}, {"sites_apart_Å": 3.81, "energy_above_the_nearest_pair_eV": {"r2SCAN": 0.46}}, {"sites_apart_Å": 4.26, "energy_above_the_nearest_pair_eV": {"r2SCAN": 0.6}}, {"sites_apart_Å": 4.67, "energy_above_the_nearest_pair_eV": {"r2SCAN": 0.53}}, {"sites_apart_Å": 4.83, "energy_above_the_nearest_pair_eV": {"r2SCAN": 0.6}}]}}, "stable_charges_in_HSE06": [6, 1, 0], "charge_transition_levels": [{"transition": "(+6/+1)", "above_valence_band_eV": {"HSE06": 0.66, "PBE0": 1.04, "r2SCAN": -0.32, "r2SCAN_in_the_large_cell": -0.32}, "below_conduction_band_in_HSE06_eV": 2.18}, {"transition": "(+1/0)", "above_valence_band_eV": {"HSE06": 1.39, "PBE0": 1.79, "r2SCAN": 0.57, "r2SCAN_in_the_large_cell": 0.55}, "below_conduction_band_in_HSE06_eV": 1.45}], "levels_of_metastable_charges_between": [{"transition": "(+6/+5)", "above_valence_band_eV": {"HSE06": 0.96, "r2SCAN": 0.0}, "below_conduction_band_in_HSE06_eV": 1.88}, {"transition": "(+5/+4)", "above_valence_band_eV": {"HSE06": 0.43, "r2SCAN": -0.53}, "below_conduction_band_in_HSE06_eV": 2.41}, {"transition": "(+4/+3)", "above_valence_band_eV": {"HSE06": 0.58, "r2SCAN": -0.45}, "below_conduction_band_in_HSE06_eV": 2.26}, {"transition": "(+3/+2)", "above_valence_band_eV": {"HSE06": 0.79, "r2SCAN": -0.07}, "below_conduction_band_in_HSE06_eV": 2.05}, {"transition": "(+2/+1)", "above_valence_band_eV": {"HSE06": 0.54, "r2SCAN": -0.58}, "below_conduction_band_in_HSE06_eV": 2.3}], "parts_alone": {"N_O": {"stable_charges_in_HSE06": [5, 4, 0, -1], "charge_transition_levels": [{"transition": "(+5/+4)", "above_valence_band_eV": {"HSE06": 0.32, "PBE0": 0.7, "r2SCAN": -0.57, "r2SCAN_in_the_large_cell": -0.71}, "below_conduction_band_in_HSE06_eV": 2.53}, {"transition": "(+4/0)", "above_valence_band_eV": {"HSE06": 0.78, "PBE0": 1.16, "r2SCAN": -0.21, "r2SCAN_in_the_large_cell": -0.22}, "below_conduction_band_in_HSE06_eV": 2.07}, {"transition": "(0/-1)", "above_valence_band_eV": {"HSE06": 2.48, "PBE0": 2.88, "r2SCAN": 1.65, "r2SCAN_in_the_large_cell": 1.64}, "below_conduction_band_in_HSE06_eV": 0.36}], "levels_of_metastable_charges_between": [{"transition": "(+4/+3)", "above_valence_band_eV": {"HSE06": 1.03, "PBE0": 1.41, "r2SCAN": -0.06, "r2SCAN_in_the_large_cell": -0.11}, "below_conduction_band_in_HSE06_eV": 1.81}, {"transition": "(+3/+2)", "above_valence_band_eV": {"HSE06": 0.74, "PBE0": 1.13, "r2SCAN": -0.14, "r2SCAN_in_the_large_cell": -0.16}, "below_conduction_band_in_HSE06_eV": 2.1}, {"transition": "(+2/+1)", "above_valence_band_eV": {"HSE06": 1.02, "PBE0": 1.4, "r2SCAN": -0.22}, "below_conduction_band_in_HSE06_eV": 1.82}, {"transition": "(+1/0)", "above_valence_band_eV": {"HSE06": 0.32, "PBE0": 0.7, "r2SCAN": -0.42}, "below_conduction_band_in_HSE06_eV": 2.53}]}, "Nb_Sn": {"stable_charges_in_HSE06": [1], "charge_transition_levels": []}}, "states": [{"method": "HSE06", "charge": 6, "stable_for_fermi_levels_eV": [0.0, 0.66], "net_spin_μB": 0, "structure": "One N lies between the sites, with 2 O at 1.24 to 1.26 Å. One Nb lies between the sites, with 6 O at 1.83 to 2.39 Å. A 6-fold site of Sn is empty, 1.28 Å from the N and 1.86 Å from the Nb. A 3-fold site of O is empty, 2.01 Å from the N and 3.37 Å from the Nb. The two empty sites are 2.07 Å apart. Those two atoms are 3.14 Å apart.", "energy_eV": {"HSE06": 1650.482}, "of_which_Kumagai_Oba_correction_eV": 5.231, "nearest_atoms": ["N -1.18 0.13 -0.55", "Nb 1.94 0.36 -0.34", "O -1.35 1.35 -0.54", "O -1.03 -0.40 -1.69", "O 1.48 -1.41 -0.35", "O 1.09 1.06 1.18", "O 1.18 1.11 -1.88", "O 3.37 1.72 -0.33", "Sn 0.23 0.31 2.95", "Sn -2.49 -2.37 1.23", "O 3.62 -0.52 1.04", "O 3.64 -0.52 -1.76", "O -3.27 -1.30 -0.34", "O -1.34 1.60 2.73", "O -1.32 -3.01 2.77", "O -3.15 -1.25 2.78", "O -1.36 -3.03 -0.33", "O 1.52 -1.25 2.76"], "next_state_found": {"method": "HSE06", "higher_by_eV": {"HSE06": 0.23}, "net_spin_μB": 0, "structure": "One O lies between the sites, with 1 N at 1.20 Å, 3 O at 2.11 to 2.69 Å and 1 Sn at 2.58 Å. One N lies between the sites, with 2 O at 1.20 to 1.29 Å and 1 Sn at 2.44 Å. One Nb lies between the sites, with 6 O at 1.83 to 2.38 Å. A 6-fold site of Sn is empty, 1.57 Å from the O, 1.66 Å from the N and 1.85 Å from the Nb. A 3-fold site of O is empty, 1.85 Å from the O, 2.79 Å from the N and 3.37 Å from the Nb. A 3-fold site of O is empty, 1.10 Å from the O, 1.15 Å from the N and 3.55 Å from the Nb."}}, {"method": "HSE06", "charge": 5, "stable_for_fermi_levels_eV": null, "net_spin_μB": 1, "structure": "One N lies between the sites, with 2 O at 1.33 Å and 1 Nb at 2.22 Å. One Nb lies 0.37 Å from a 6-fold site of Sn, with 5 O at 1.84 to 2.28 Å and 1 N at 2.22 Å. A 3-fold site of O is empty, 1.44 Å from the N and 2.34 Å from the Nb. Those two atoms are 2.22 Å apart. Its largest moments, in μB, are 0.58 on N, 0.15 on O and 0.14 on O.", "energy_eV": {"HSE06": 1651.444}, "of_which_Kumagai_Oba_correction_eV": 3.783}, {"method": "HSE06", "charge": 4, "stable_for_fermi_levels_eV": null, "net_spin_μB": 0, "structure": "One N lies between the sites, with 2 O at 1.42 to 1.43 Å and 1 Nb at 2.10 Å. One Nb lies on a 6-fold site of Sn, with 5 O at 1.87 to 2.17 Å and 1 N at 2.10 Å. A 3-fold site of O is empty, 1.33 Å from the N and 2.28 Å from the Nb. Those two atoms are 2.10 Å apart.", "energy_eV": {"HSE06": 1651.877}, "of_which_Kumagai_Oba_correction_eV": 2.433}, {"method": "HSE06", "charge": 3, "stable_for_fermi_levels_eV": null, "net_spin_μB": 1, "structure": "One N lies between the sites, with 1 O at 1.36 Å, 1 Nb at 2.05 Å and 1 Sn at 2.26 Å. One Nb lies 0.42 Å from a 6-fold site of Sn, with 5 O at 1.86 to 2.22 Å and 1 N at 2.05 Å. A 3-fold site of O is empty, 1.06 Å from the N and 2.34 Å from the Nb. Those two atoms are 2.05 Å apart. Its largest moments, in μB, are 0.75 on N and 0.14 on O.", "energy_eV": {"HSE06": 1652.455}, "of_which_Kumagai_Oba_correction_eV": 1.425}, {"method": "HSE06", "charge": 2, "stable_for_fermi_levels_eV": null, "net_spin_μB": 0, "structure": "One O lies between the sites, with 1 N at 1.47 Å, 1 Nb at 2.00 Å, 1 Sn at 2.25 Å and 5 O at 2.63 to 2.91 Å. One N lies 0.34 Å from a 3-fold site of O, with 1 O at 1.47 Å, 1 Nb at 2.12 Å and 2 Sn at 2.16 to 2.19 Å. One Nb lies 0.31 Å from a 6-fold site of Sn, with 5 O at 1.88 to 2.07 Å and 1 N at 2.12 Å. A 3-fold site of O is empty, 1.15 Å from the O, 2.59 Å from the N and 2.30 Å from the Nb.", "energy_eV": {"HSE06": 1653.246}, "of_which_Kumagai_Oba_correction_eV": 0.665}, {"method": "HSE06", "charge": 1, "stable_for_fermi_levels_eV": [0.67, 1.39], "net_spin_μB": 1, "structure": "One N lies on a 3-fold site of O, with 1 Nb at 2.12 Å, 2 Sn at 2.12 Å and 1 O at 2.70 Å. One Nb lies on a 6-fold site of Sn, with 5 O at 1.97 to 1.99 Å and 1 N at 2.12 Å. Those two atoms are 2.12 Å apart. Its largest moments, in μB, are 0.90 on N.", "energy_eV": {"HSE06": 1653.786}, "of_which_Kumagai_Oba_correction_eV": 0.173, "nearest_atoms": ["N 0.75 0.75 0.00", "Nb -0.75 -0.75 0.00", "O -2.13 -2.15 0.00", "O -1.59 0.21 -1.51", "O 0.23 -1.59 -1.51", "O -1.59 0.21 1.51", "O 0.23 -1.59 1.51", "Sn 1.73 1.73 1.61", "Sn 1.73 1.73 -1.60", "O 2.66 2.65 0.00"]}, {"method": "HSE06", "charge": 0, "stable_for_fermi_levels_eV": [1.39, 2.84], "net_spin_μB": 0, "structure": "One Nb lies on a 6-fold site of Sn, with 1 N at 1.85 Å and 5 O at 2.01 to 2.20 Å. One N lies on a 3-fold site of O, with 1 Nb at 1.85 Å, 2 Sn at 2.08 to 2.11 Å and 1 O at 2.62 Å. Those two atoms are 1.85 Å apart.", "energy_eV": {"HSE06": 1655.18}, "of_which_Kumagai_Oba_correction_eV": 0, "nearest_atoms": ["Nb 0.42 0.42 0.71", "N -0.42 -0.42 -0.71", "O -0.41 -0.41 2.33", "O 1.43 1.43 -0.73", "O 1.95 -0.94 0.82", "O -0.94 1.95 0.82", "Sn -1.90 -1.89 -0.79", "Sn 0.48 0.48 -2.39", "O 1.42 1.42 2.39"], "next_state_found": {"method": "HSE06", "higher_by_eV": {"HSE06": 0.07}, "net_spin_μB": 0, "structure": "One N lies on a 3-fold site of O, with 1 Nb at 1.85 Å, 2 Sn at 2.09 Å and 1 O at 2.70 Å. One Nb lies on a 6-fold site of Sn, with 1 N at 1.85 Å and 5 O at 2.03 to 2.21 Å. Those two atoms are 1.85 Å apart."}}], "search": {"charges_tried": [-2, -1, 0, 1, 2, 3, 4, 5, 6, 7, 8], "r2SCAN_relaxations_in_the_small_cell": 608, "r2SCAN_relaxations_in_the_main_cell": 64, "HSE06_relaxations": 37}, "host_crystal": {"lattice": "relaxed in r²SCAN", "primitive_cell_Å": ["0.0000 0.0000 3.2003", "4.7600 0.0000 0.0000", "0.0000 4.7600 0.0000"], "atoms_Å": ["Sn 0.0000 0.0000 0.0000", "Sn 2.3800 2.3800 1.6002", "O 1.4560 1.4560 0.0000", "O 3.3040 3.3040 0.0000", "O 0.9240 3.8361 1.6002", "O 3.8361 0.9240 1.6002"], "static_permittivity_in_r2SCAN_xx_yy_zz": [11.9, 11.9, 9.6], "supercells": {"small": {"atoms": 72, "nearest_image_Å": 9.6}, "main": {"atoms": 120, "nearest_image_Å": 12.4, "matrix": [[-2, 2, -1], [2, -1, -2], [-2, -2, 1]], "k_point": [0.188, -0.23, 0.25]}, "large": {"atoms": 288, "nearest_image_Å": 16.5}}}, "notes_on_the_results": {"notes_with_values_in_HSE06_unless_they_name_another_method": ["N_O–Nb_Sn(+6) has a charge correction of 5.2 eV, so its energy is less sure.", "N_O–Nb_Sn(+6) fits a point charge poorly, so its correction may be off by 0.3 eV, by a rough estimate.", "N_O–Nb_Sn(+6) has a state in which atoms of the host have joined or left their sites, which isn't counted, whether the host or a guest holds the further holes. It would lie under the less positive charges for a Fermi level below 0.72 eV. The state that is given lies 0.28 eV above it.", "N_O(+5) is metastable: in r²SCAN the same atoms are 0.75 eV lower as another defect, which isn't counted and wasn't itself searched. There: One Sn lies between the sites, with 4 O at 1.92 to 2.03 Å and 1 N at 2.33 Å. One N lies 0.76 Å from a 6-fold site of Sn, with 2 O at 1.25 Å and 1 Sn at 2.33 Å. A 3-fold site of O is empty, 3.31 Å from the Sn and 2.03 Å from the N. Those two atoms are 2.33 Å apart.", "N_O(+5) has a charge correction of 3.8 eV, so its energy is less sure.", "N_O(+5) fits a point charge poorly, so its correction may be off by 0.2 eV, by a rough estimate.", "N_O(+4) fits a point charge poorly, so its correction may be off by 0.2 eV, by a rough estimate.", "N_O(+4) has a state in which atoms of the host have joined or left their sites, which isn't counted, whether the host or a guest holds the further holes. It would lie under the less positive charges for a Fermi level below 0.94 eV. The state that is given lies 0.65 eV above it.", "N_O(+5) has a state in which atoms of the host have joined or left their sites, which isn't counted, whether the host or a guest holds the further holes. It would lie under the less positive charges for a Fermi level below 0.92 eV. The state that is given lies 1.19 eV above it."]}, "run_times": ["search of many r²SCAN relaxations, four at a time, in the small cell, 14 runs (72 atoms): 310 to 1,906 s each on 16 vCPUs (AMD EPYC, Intel Xeon).", "r²SCAN relaxation, in the main cell, 72 runs: 39 to 278 s each on 8 vCPUs (AMD EPYC, Intel Xeon).", "HSE06 band edges, in the primitive cell (6 atoms): 9 s on 32 vCPUs (AMD EPYC).", "r²SCAN band edges, in the primitive cell, 2 runs (6 atoms): 8 s each on 32 vCPUs (AMD EPYC).", "HSE06 relaxation, in the main cell, 38 runs: 6 to 15 s each on one H100.", "r²SCAN relaxation, in the large cell, 5 runs: 4 to 11 s each on one H100.", "PBE0 relaxation, in the main cell, 5 runs: 5 to 7 s each on one H100.", "PBE0 band edges, in the primitive cell (6 atoms): 8 s on 32 vCPUs (AMD EPYC)."]}